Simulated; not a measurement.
{"formula": "ZnTe", "space_group": "F-43m", "property": "a dopant's or impurity's charge states, levels and formation energy", "of": {"defect": "Sr on Zn's site"}, "series": ["Guests on Zn's site in ZnTe (F-43m)", "Sr on Zn's site in different crystals"], "results": {"r²SCAN+rVV10": {"method": {"name": "r²SCAN+rVV10 supercell at one k-point, searched from several starting structures in PBEsol, corrected for its size, and set against HSE06's band edges", "program": "VASP 6.6.1 for the supercells and the alignment of the band edges, and our DFT code for the host's permittivities, gap in HSE06 and competing phases, with our own scripts for the search, the relaxations and the size correction", "known_error": "As it's run here, against 16 measured levels of s and p elements on a site (12 in Si or Ge), this method was 0.09 eV off on average, or 7% of the gap (34% at worst), where guessing mid-gap is 31% off. That passed our mark. It gave no value for 2 more. The tests of the method as it's run here weren't blind: the calculation, and our rules for which values count, were refined after results on those cases had been seen, though nothing was fitted to them. Formation energies were checked only for 8 interstitial 3d metals in Si, and were 0.43 eV (16%) from measured ones on average, and mostly too low.", "formation_energies": "They are VASP's, all lowered by 0.03 eV, which is our DFT code's difference from it on single points at a charge of 0, each with its own elements. That is because VASP's PAW files here are lighter."}, "values": {"host_band_gap_in_HSE06_eV": 2.32, "stable_charges": [0], "further_charges_may_be_stable": true, "transition_levels": [], "formation_energy_with_fermi_level_at_valence_band_top_eV": {"0": 1.98}, "formation_energy_with_fermi_level_in_mid_gap_eV": 1.98, "growth_for_these_energies": {"favours_the_defect": "most", "chemical_potentials_from_elements_at_0_K_eV": {"Sr": -2.98, "Zn": 0.0}, "in_equilibrium_with": ["solid SrTe from the Materials Project"]}}, "bader_charges": {"method": "Bader's partition of r²SCAN+rVV10's density in our DFT code, on VASP's structures and spins, in units of e. They are usually much smaller than formal charges.", "by_the_cell's_charge": {"0": {"guest": 1.4, "atom_that_it_replaces": 0.6, "nearest_neighbours": [{"element": "Zn", "count": 3, "mean_charge": 0.55, "in_the_perfect_crystal": 0.6}, {"element": "Te", "count": 6, "mean_charge": -0.72, "in_the_perfect_crystal": -0.6}]}}}, "second_code": {"method": "Our DFT code repeated the stable states in r²SCAN+rVV10 as single points on VASP's structures and spins, with its own PAW files and its own energies of the elements. It then searched each for a lower electronic state, with the spin free and the atoms held. The structures, the band edges, any change in a larger supercell and any hydrogen-like estimate are taken from the first calculation, so those aren't checked. For a localised carrier only the closed shell at its structure was repeated, since its energy is taken from that.", "formation_energy_from_the_elements_in_mid_gap": {"VASP_eV": -0.96, "dft_eV": -0.99, "difference_as_percent": -2.9}, "search_by_charge": {"0": "It found no state more than 0.05 eV lower."}}}, "HSE06": {"method": {"name": "HSE06 supercell at one k-point, with the atoms relaxed from where r²SCAN+rVV10 left them after a search in PBEsol, and corrected for its size", "program": "Our DFT code, after the semilocal runs in VASP 6.6.1, with our own scripts for the search, the relaxations and the size correction", "known_error": "As it's run here, against 18 measured levels of s and p elements on a site (13 in Si or Ge), this method was 0.08 eV off on average, or 9% of the gap (36% at worst), and mostly too high, where guessing mid-gap is 32% off. That passed our mark. The tests of the method as it's run here weren't blind: the calculation, and our rules for which values count, were refined after results on those cases had been seen, though nothing was fitted to them."}, "values": {"host_band_gap_eV": 2.32, "stable_charges": [2, 0], "further_charges_may_be_stable": true, "transition_levels": [{"charges": "+2/0", "above_valence_band_eV": 0.14, "below_conduction_band_eV": 2.18}]}}, "DD-RSH-CAM": {"method": {"name": "DD-RSH-CAM supercell at one k-point, with the atoms relaxed from where r²SCAN+rVV10 left them after a search in PBEsol, and corrected for its size", "program": "Our DFT code, after the semilocal runs in VASP 6.6.1, with our own scripts for the search, the relaxations and the size correction", "known_error": "As it's run here, against 16 measured levels of s and p elements on a site (13 in Si or Ge), this method was 0.10 eV off on average, or 10% of the gap (42% at worst), and mostly too high, where guessing mid-gap is 31% off. That passed our mark. It gave no value for 2 more. The tests of the method as it's run here weren't blind: the calculation, and our rules for which values count, were refined after results on those cases had been seen, though nothing was fitted to them."}, "values": {"host_band_gap_eV": 2.81, "stable_charges": [2, 0], "further_charges_may_be_stable": true, "transition_levels": [{"charges": "+2/0", "above_valence_band_eV": 0.35, "below_conduction_band_eV": 2.46}]}}}, "agreement": "The functionals r²SCAN+rVV10, HSE06 and DD-RSH-CAM disagree on whether this defect can turn positive (a donor level): in r²SCAN+rVV10 it is stable at a charge of 0; in HSE06 and DD-RSH-CAM at +2 and 0. A level counts here however deep it is, and needn't dope the crystal. In r²SCAN+rVV10 a state at a disputed charge isn't counted, so that difference may not be real. Further charges may be stable in each. The one level that can be compared is (+2/0): HSE06 and DD-RSH-CAM put it 6% and 12% of the way up their gaps, and differ by 6% of the gap. These results aren't independent: the hybrids start from r²SCAN+rVV10's structures and spins, or from each other's, and try no other charge, and r²SCAN+rVV10 takes HSE06's band edges.", "formation_energy_from_the_elements_in_mid_gap": {"about": "The guest comes from its element at 0 K, and any atom that it replaces returns to its own, so no compound limits their chemical potentials. The Fermi level is in the middle of HSE06's gap, and each method has its own lowest charge there. The elements have r²SCAN's structures and magnetic orders in each method, but for weak moments and moves worth under 0.05 eV, and any change that r²SCAN found in a larger supercell is added in each. Unless it's noted otherwise, the r²SCAN and rev-vdW-DF2 values are VASP's, shifted by our DFT code's difference from it on single points in r²SCAN. The HSE06 value comes from the same code and supercells as its levels, with no dispersion forces. The rev-vdW-DF2 value comes from single points in VASP on r²SCAN's structures and spins, at each charge within 0.5 eV of the lowest in r²SCAN. HSE06's and rev-vdW-DF2's formation energies haven't been checked against measurements.", "r²SCAN+rVV10": {"program": "VASP, shifted towards our DFT code", "charge": 0, "energy_eV": -0.99}, "HSE06": {"program": "our DFT code", "charge": 0, "energy_eV": -0.57, "by_charge_with_fermi_level_at_valence_band_top_eV": {"+2": -0.86, "0": -0.57}}, "rev-vdW-DF2": {"program": "VASP, shifted towards our DFT code", "charge": 0, "energy_eV": -0.86}, "agreement": {"on_the_sign": "they agree", "spread_eV": 0.42, "spread_as_percent_of_the_mean_size": 52}}, "explaining_quantities": {"about": "These are for the first supercell, and the charges that came out stable, except those whose energy is only an estimate. Each functional relaxes from the last one's structure, and stops once it's predicted to gain under 8 meV more (16 in r²SCAN, after its first step), so distances may be a few hundredths of an Å off its own minimum, or still the last one's. One k-point can split bonds that should be equal, by as much as 6% for a soft centre in a narrow gap, and so a splitting of that size doesn't show a real distortion. A guest's move off its site may be false too. Orbitals are Kohn–Sham ones at the supercell's one k-point, which misses the band edges, and count from that functional's own valence-band top with no correction for the cell's charge, so they aren't transition levels. The nearest atoms needn't all be bonded.", "host_band_edges_on_r²SCAN+rVV10's_structure_with_the_mean_potentials_aligned": {"r²SCAN+rVV10": {"valence_band_top_eV": 0.0, "conduction_band_bottom_eV": 1.84}, "HSE06": {"valence_band_top_eV": -0.28, "conduction_band_bottom_eV": 2.05}}, "host_static_permittivity_in_r²SCAN_principal_values": [10.3, 10.3, 10.3], "r²SCAN+rVV10": {"moments_and_shares": "within VASP's atomic spheres", "nearest_atoms_of_the_replaced_atom_Å": {"Te": [2.63, 2.63, 2.64, 2.64]}, "by_charge": {"+1": {"is_settled": false, "nearest_atoms_Å": {"Te": [3.03, 3.03, 3.2, 3.22], "Zn": [3.75, 3.75]}, "guest_off_its_site_Å": 1.11, "largest_move_of_a_host_atom_Å": 0.84, "percent_of_the_trapped_carrier_on_the_guest": 5}, "0": {"no_atom_moved_in_this_functional": true, "nearest_atoms_Å": {"Te": [2.99, 2.99, 3.0, 3.54, 3.56, 3.57], "Zn": [3.25, 3.25, 3.28]}, "guest_off_its_site_Å": 1.77, "largest_move_of_a_host_atom_Å": 0.56, "the_cell's_moment_μB": 0, "highest_filled_orbital": {"eV": 0.0, "percent_on_the_guest": 3}, "lowest_empty_orbital": {"eV": 2.5, "percent_on_the_guest": 1}}}}, "HSE06": {"moments_and_shares": "Hirshfeld's and Voronoi's, in our DFT code", "nearest_atoms_of_the_replaced_atom_Å": {"Te": [2.63, 2.63, 2.64, 2.64]}, "by_charge": {"+2": {"nearest_atoms_Å": {"Te": [3.26, 3.27, 3.27, 3.28, 3.5, 3.51], "Zn": [3.72, 3.72, 3.75, 3.75]}, "guest_off_its_site_Å": 1.35, "largest_move_of_a_host_atom_Å": 1.12, "the_cell's_moment_μB": 0, "highest_filled_orbital": {"eV": -0.17, "percent_on_the_guest": 0}, "lowest_empty_orbital": {"eV": 1.24, "percent_on_the_guest": 6}}, "0": {"nearest_atoms_Å": {"Te": [2.99, 2.99, 2.99, 3.53, 3.55, 3.56], "Zn": [3.29, 3.29, 3.31]}, "guest_off_its_site_Å": 1.75, "largest_move_of_a_host_atom_Å": 0.57, "the_cell's_moment_μB": 0, "highest_filled_orbital": {"eV": -0.03, "percent_on_the_guest": 2}, "lowest_empty_orbital": {"eV": 3.03, "percent_on_the_guest": 1}}}}, "DD-RSH-CAM": {"moments_and_shares": "Hirshfeld's and Voronoi's, in our DFT code", "nearest_atoms_of_the_replaced_atom_Å": {"Te": [2.63, 2.63, 2.64, 2.64]}, "by_charge": {"+2": {"nearest_atoms_Å": {"Te": [3.23, 3.23, 3.26, 3.26, 3.45, 3.45], "Zn": [3.73, 3.73, 3.74, 3.74]}, "guest_off_its_site_Å": 1.38, "largest_move_of_a_host_atom_Å": 1.11, "the_cell's_moment_μB": 0, "highest_filled_orbital": {"eV": -0.15, "percent_on_the_guest": 0}, "lowest_empty_orbital": {"eV": 1.5, "percent_on_the_guest": 6}}, "0": {"nearest_atoms_Å": {"Te": [3.01, 3.0, 3.01, 3.51, 3.53, 3.54, 3.69], "Zn": [3.3, 3.3, 3.33]}, "guest_off_its_site_Å": 1.75, "largest_move_of_a_host_atom_Å": 0.69, "the_cell's_moment_μB": 0, "highest_filled_orbital": {"eV": 0.01, "percent_on_the_guest": 3}, "lowest_empty_orbital": {"eV": 3.4, "percent_on_the_guest": 2}}}}}, "structure": {"host": {"relaxed_in": "r²SCAN+rVV10", "relaxed_by": "our DFT code", "cell": {"a": 6.081}, "sites": [["Zn", "4a", 0, 0, 0], ["Te", "4c", 0.25, 0.25, 0.25]], "starting_structure": "a measured one from the Crystallography Open Database"}, "defect_in_r²SCAN+rVV10": {"supercell_vectors_Å": [[9.122, 0.0, -9.122], [0.0, 9.122, -9.122], [9.122, 9.122, 0.0]], "the_16_nearest_atoms_from_the_guest_by_charge_Å": {"+1, not settled": [["Te", -2.04, -0.66, 2.13], ["Te", 2.13, -0.66, -2.04], ["Te", -1.41, 2.51, -1.4], ["Te", 1.46, 2.47, 1.46], ["Zn", -3.2, -1.96, 0.12], ["Zn", 0.12, -1.96, -3.2], ["Te", -1.41, -3.25, -1.41], ["Zn", -0.02, -1.95, 3.28], ["Zn", 3.28, -1.95, -0.02], ["Te", 1.5, -3.24, 1.5], ["Zn", -2.98, 1.16, -2.98], ["Zn", 3.06, 1.16, 3.06], ["Zn", -3.14, 1.45, 3.23], ["Zn", 3.23, 1.45, -3.14], ["Te", -1.46, -0.38, -4.54], ["Te", -4.54, -0.38, -1.46]], "0": [["Te", -0.69, -0.69, 2.83], ["Te", 2.83, -0.67, -0.69], ["Te", -0.7, 2.83, -0.71], ["Zn", 1.18, -2.12, -2.16], ["Zn", -2.16, -2.13, 1.18], ["Zn", -2.16, 1.19, -2.17], ["Te", -0.46, -3.48, -0.47], ["Te", -3.5, -0.47, -0.48], ["Te", -0.47, -0.47, -3.51], ["Te", 2.2, 2.24, 2.19], ["Zn", 1.06, -2.09, 4.14], ["Zn", 4.15, -2.08, 1.04], ["Zn", -2.08, 4.15, 1.05], ["Zn", -2.08, 1.06, 4.15], ["Zn", 1.06, 4.15, -2.09], ["Zn", 4.16, 1.06, -2.09]]}}}, "notes": {"on all the methods": ["Charges from +2 to −2 were calculated, in a supercell of 54 atoms whose images lie 12.9 Å apart. There, at one mean-value k-point, away from Γ, VASP relaxed 59 defect structures with PBEsol, and then, with r²SCAN+rVV10, the best at each charge that the defect held. A relaxation stops, often at its first step in the second functional, once it is predicted to gain under 4 meV more in the first or 8 meV in the second (16 after its first step), and that gain is counted. One that runs out of steps may have up to 50 meV left. The size correction (after Kumagai and Oba) uses a static permittivity of 10.3. Of the structures in PBEsol, 36 began from random distortions, at charges of +2, +1 and 0, and ten of these came to no usable end. Where PBEsol left other forms near the best there, the lowest few were relaxed in r²SCAN+rVV10 too. Last, four in PBEsol began from the best structure of a nearby charge. That stage found no clearly lower state that is counted.", "An electron that might trap itself beside it wasn't sought.", "Only the nearest neighbours are listed, so longer bonds may be left out.", "Every value leaves out spin–orbit coupling, which in r²SCAN+rVV10 narrows the host's gap by 0.27 eV (15%).", "The host was relaxed with its symmetry kept. On a coarser k-mesh that both codes took, VASP's gap with the supercell's PAW files differs from our DFT code's in HSE06 by −0.140 eV (−6.0%), and in DD-RSH-CAM by −0.109 eV (−3.9%). The conduction-band bottom is set by our DFT code's gap, so depths below it from VASP's cells would change by as much against VASP's own.", "DD-RSH-CAM's share of exact exchange comes from the electronic permittivity in r²SCAN, and wasn't made self-consistent. Fitted to the screening in the random-phase approximation on r²SCAN's bands, its inverse range is 1.19 Å⁻¹.", "The search can still miss a lower structure. In 91 settled defects of a random sample, twelve further random starting structures at each charge that they held lowered the least energy at some Fermi level by over 0.1 eV in 11, in r²SCAN's first supercell. The median of those falls was 0.4 eV (17% of the gap), and the largest 1.9 eV. Counting unstable charges too, 27 of 424 states fell by over 0.1 eV. This record's values include no such further random structures.", "To scale any error here, 0.1 eV is 4.3% of this crystal's gap in HSE06. The tests and other runs of ours that the methods' notes cite mostly used earlier builds of the programs."], "on r²SCAN+rVV10": ["Aligned by the mean electrostatic potential, HSE06's valence-band top lies 0.28 eV below r²SCAN+rVV10's, and its conduction-band bottom 0.21 eV above r²SCAN+rVV10's, whose gap is 1.84 eV with the supercell's settings. Unless it is said below, a deep level stays put while those edges move, so its depth changes by that edge's shift.", "With r²SCAN+rVV10, VASP also ran the states that are stable or nearly so in a larger supercell, of 128 atoms whose images lie 17.2 Å apart, but at a charge of +1, a carrier that was held in the first cell didn't stay localised there by our test, which can be too strict. So they all keep the first cell's energies, of which that state's is less sure than usual. In the larger cell the trapped hole kept 15% of its orbital on its leading atom, against 26% in the first. So it isn't settled that the hole traps itself, and its trapped structure may come from the first cell's small size.", "At a charge of 0, it has 6 Te at 2.99 to 3.57 Å and 3 Zn at 3.25 to 3.28 Å, where Zn had 4 Te at 2.63 Å (of which 1 Te is now 3.83 Å away), and lies 1.8 Å off the site. At a charge of +1 the defect has the localised hole. It is shared by two Te, which close from 3.96 to 3.50 Å and hold 26% and 22% of its orbital. Farther out, one Sr at 6.62 Å moves most, by 1.36 Å.", "The following capture's numbers are only for information, and aren't settled, since the energy of one of its two charges isn't. At a charge of +1 the defect can capture an electron from the conduction-band bottom, which frees 2.08 eV. The atoms then move, by 18.5 amu^½ Å in mass-weighted distance, and give 0.60 eV to phonons, so the emission peaks at 1.48 eV. Of that relaxation, 0.06 eV is the correction for the cell's size, mostly for the ions' polarisation beyond it. The motion and its forces are only those within the cell. Any error in HSE06's gap passes into these energies. So this capture's relaxation probably includes a step from one well to another, which one pair of parabolas doesn't describe, and no phonon energy, Huang–Rhys factor, barrier or width is given.", "At a charge of +1 the hole was trapped only in the first supercell, so it may be shallow, and that charge's energy and levels aren't settled. Whether a charge more positive than 0 is stable isn't known, since that turns on an energy that this method can't give.", "These numbers aren't settled, and are only for information. With the Fermi level at the valence-band top, the formation energy came out at 1.74 eV at a charge of +1. A localised carrier's energy is from an orbital of the distorted cell without it, and moves with its band edge from r²SCAN to HSE06. Counted from the valence-band top, the runs put the level (+1/0) at 0.24 eV.", "The supercell's shape and volume were held, and the strain around this Sr reaches its images, so the formation energies may be too high or too low.", "The chemical potentials rest on energies at 0 K in r²SCAN+rVV10, by our DFT code, of the elements, the host and any competing phases, each relaxed within its symmetry and searched for lower magnetic states in small cells. Those phases were picked from lists of known and predicted crystals by earlier calculations and learned potentials' estimates, so one may have been missed. Unmeasured cells that seem to be only the host with a little of the guest weren't counted.", "The formation energy depends only on the difference between the two chemical potentials, and other pairs may give the same."], "on HSE06": ["Our DFT code then relaxed the perfect cell and four of the defect's structures in HSE06, on the same lattice but without dispersion forces. The perfect cell's atoms hardly moved. The valence-band top is the perfect cell's highest level, moved by HSE06's step from its k-point to the true top, and the gap of 2.3 eV is HSE06's by our DFT code.", "At each structure's end our DFT code searched for a lower electronic state, with the net spin free. The atoms were held in that search, so it can miss a state that is lower only once they have moved. For the states that count it found none more than 0.03 eV lower.", "With r²SCAN+rVV10, VASP also ran the states that are stable or nearly so in a larger supercell, of 128 atoms whose images lie 17.2 Å apart, but at a charge of +1, a carrier that was held in the first cell didn't stay localised there by our test, which can be too strict. So they all keep the first cell's energies, of which that state's is less sure than usual.", "As the Fermi level rises through the gap, the defect's charge goes from +2 to 0. (+2/0) lies 0.14 eV above the valence-band top and 2.18 eV below the conduction-band bottom. It takes more than one electron at once, but there the charge +1 lies 0.04 eV higher, so near that a negative U isn't shown. No negative state was found to be stable in the gap.", "Counting from the valence-band top, the study from r²SCAN+rVV10's energies, in the same gap, has (+1/0) at 0.24 eV. That study's energy at a charge of +1 isn't plain r²SCAN's, whose self-interaction tends to spread a carrier. The trapped hole's energy is taken from its orbital, as calculated in the same structure without that carrier. Not all of that study's levels are settled.", "At a charge of 0, it has 6 Te at 2.99 to 3.56 Å and 3 Zn at 3.29 Å, where Zn had 4 Te at 2.63 Å (of which 1 Te is now 3.81 Å away), and lies 1.8 Å off the site. At a charge of +2, it has 6 Te at 3.26 to 3.51 Å and 4 Zn at 3.73 Å, where Zn had 4 Te at 2.63 Å, and lies 1.4 Å off the site, and 2 Te atoms have moved 1.1 Å away from the defect's site, and two Te have formed a bond of 3.20 Å.", "The defect's own relaxation in HSE06 gained 0.06 eV at +2, 0.01 eV at +1 and 0.01 eV at 0.", "The following capture's numbers are only for information, and aren't settled, since one of its two states isn't counted as stable. At a charge of +2 the defect can capture an electron from the conduction-band bottom, which frees 2.14 eV. The atoms then move, by 8.1 amu^½ Å in mass-weighted distance, and give 0.68 eV to phonons, so the emission peaks at 1.46 eV. Of that relaxation, 0.03 eV is the correction for the cell's size, mostly for the ions' polarisation beyond it. The motion and its forces are only those within the cell. By the forces that set off that motion, the phonons' mean energy is 14 meV, and so the Huang–Rhys factor is 50. That makes the band 0.23 eV wide at half its height in the cold, and 0.45 eV at 300 K. The two states' parabolas cross 0.78 eV up, which is the classical barrier to capture without light. Any error in HSE06's gap passes into these energies. This capture is at the level (+2/+1), 0.18 eV above the valence-band top and 2.14 eV below the conduction-band bottom. That isn't among the levels above, since the state at a charge of +1 misses being stable by 0.04 eV where it comes nearest. In that state, with one unpaired electron and 72% of the atoms' spin on three Te, it has 4 Te at 3.04 to 3.18 Å, where Zn had 4 Te at 2.63 Å, and lies 1.1 Å off the site, and 2 Te atoms have moved 0.8 Å away from the defect's site.", "That near the valence-band top, and at so high a charge, (+2/0) may not lie in the gap at all, given the error of the correction for the cell's size.", "This Sr has no valence electron left to give once the defect's charge is 0, so at +2 the further holes are on the host's atoms."], "on DD-RSH-CAM": ["Our DFT code then relaxed the perfect cell and four of the defect's structures in DD-RSH-CAM, on the same lattice but without dispersion forces. The perfect cell's atoms hardly moved. The valence-band top is the perfect cell's highest level, moved by DD-RSH-CAM's step from its k-point to the true top, and the gap of 2.8 eV is DD-RSH-CAM's by our DFT code. DD-RSH-CAM's share of exact exchange falls from 100% at short range to 13% at long range, which is the inverse of the crystal's electronic permittivity, and is half way between at 0.4 Å.", "At each structure's end our DFT code searched for a lower electronic state, with the net spin free. The atoms were held in that search, so it can miss a state that is lower only once they have moved. For the states that count it found none more than 0.03 eV lower.", "With r²SCAN+rVV10, VASP also ran the states that are stable or nearly so in a larger supercell, of 128 atoms whose images lie 17.2 Å apart, but at a charge of +1, a carrier that was held in the first cell didn't stay localised there by our test, which can be too strict. So they all keep the first cell's energies, of which that state's is less sure than usual.", "As the Fermi level rises through the gap, the defect's charge goes from +2 to 0. (+2/0) lies 0.35 eV above the valence-band top and 2.46 eV below the conduction-band bottom. It takes more than one electron at once, but there the charge +1 lies 0.05 eV higher, so near that a negative U isn't shown. No negative state was found to be stable in the gap.", "Counting from the valence-band top, the study from r²SCAN+rVV10's energies, in HSE06's gap of 2.3 eV, has (+1/0) at 0.24 eV. That puts (+1/0) 2.08 eV below HSE06's conduction-band bottom. That study's energy at a charge of +1 isn't plain r²SCAN's, whose self-interaction tends to spread a carrier. The trapped hole's energy is taken from its orbital, as calculated in the same structure without that carrier. Not all of that study's levels are settled.", "At a charge of 0, it has 6 Te at 3.00 to 3.54 Å and 3 Zn at 3.30 to 3.33 Å, where Zn had 4 Te at 2.63 Å (of which 1 Te is now 3.69 Å away), and lies 1.8 Å off the site. At a charge of +2, it has 6 Te at 3.23 to 3.45 Å and 4 Zn at 3.73 Å, where Zn had 4 Te at 2.63 Å, and lies 1.4 Å off the site, and 2 Te atoms have moved 1.1 Å away from the defect's site, and two Te have formed a bond of 3.21 Å.", "The defect's own relaxation in DD-RSH-CAM gained 0.11 eV at +2, 0.08 eV at +1 and 0.04 eV at 0.", "The following capture's numbers are only for information, and aren't settled, since one of its two states isn't counted as stable. At a charge of +2 the defect can capture an electron from the conduction-band bottom, which frees 2.41 eV. The atoms then move, by 7.3 amu^½ Å in mass-weighted distance, and give 0.62 eV to phonons, so the emission peaks at 1.79 eV. Of that relaxation, 0.03 eV is the correction for the cell's size, mostly for the ions' polarisation beyond it. The motion and its forces are only those within the cell. By the forces that set off that motion, the phonons' mean energy is 14 meV, and so the Huang–Rhys factor is 44. That makes the band 0.22 eV wide at half its height in the cold, and 0.43 eV at 300 K. The two states' parabolas cross 1.3 eV up, which is the classical barrier to capture without light. Any error in DD-RSH-CAM's gap passes into these energies. This capture is at the level (+2/+1), 0.40 eV above the valence-band top and 2.41 eV below the conduction-band bottom. That isn't among the levels above, since the state at a charge of +1 misses being stable by 0.05 eV where it comes nearest. In that state, with one unpaired electron and 75% of the atoms' spin on three Te, it has 5 Te at 3.03 to 3.64 Å, where Zn had 4 Te at 2.63 Å, and lies 1.2 Å off the site, and 2 Te atoms have moved 0.9 Å away from the defect's site.", "This Sr has no valence electron left to give once the defect's charge is 0, so at +2 the further holes are on the host's atoms."]}, "run_times": ["HSE06 single point, with a search for lower states, in our DFT code, 2 runs (54 atoms): 199 to 269 s each on 8 vCPUs (AMD EPYC).", "HSE06 relaxation, with a search for lower states, in our DFT code, 5 runs (54 atoms): 138 to 571 s each on 8 vCPUs (AMD EPYC, Intel Xeon).", "HSE06 band edges of the host in our DFT code (2 atoms): 6 s on 16 vCPUs (AMD EPYC).", "DD-RSH-CAM single point, with a search for lower states, in our DFT code, 2 runs (54 atoms): 271 to 371 s each on 8 vCPUs (AMD EPYC).", "DD-RSH-CAM relaxation, with a search for lower states, in our DFT code, 5 runs (54 atoms): 108 to 1,721 s each on 8 vCPUs (AMD EPYC, Intel Xeon).", "DD-RSH-CAM band edges of the host in our DFT code (2 atoms): 7 s on 16 vCPUs (AMD EPYC).", "HSE06 single point of a reference in our DFT code, 2 runs (1 to 2 atoms): 14 to 15 s each on 8 vCPUs (AMD EPYC, Intel Xeon).", "r²SCAN+rVV10 single point, with a search for lower states, in our DFT code, 3 runs (54 atoms): 39 to 56 s each on 8 vCPUs (AMD EPYC).", "r²SCAN+rVV10 single point of a reference in our DFT code, 2 runs (1 to 2 atoms): 6 s each on 8 vCPUs (AMD EPYC)."]}